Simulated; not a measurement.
{"formula": "Ca5Ga6O14", "space_group": "Cmc2_1", "property": "point defect", "of": {"defect": "F on O's site", "site": ["O", "8b", 0.1608, 0.1494, 0.9096]}, "method": {"name": "HSE06 supercell at one k-point, with the atoms held where r²SCAN left them after a search in PBEsol, and corrected for its size", "program": "VASP 6.6.1, with our DFT code for the band gap and the permittivities, and pydefect 0.10.1 for the correction", "known_error": "Twenty donors' levels were 0.13 eV from measured ones on average, but the eight deeper than 0.1 eV were 0.3 off and the worst 1.2."}, "notes": ["Only the nearest neighbours are listed, so longer bonds may be left out.", "The remaining notes are on the crystal's structure and ground state.", "The gap in r²SCAN is typically 20 to 30% too narrow, by our tests."], "caution": "Some of these results are doubtful; see the notes after them.", "values": {"host_band_gap_eV": 4.91, "stable_charges": null, "transition_levels": [{"charges": "+1/-1", "above_valence_band_eV": null, "below_conduction_band_eV": null}]}, "structure": {"cell": {"a": 11.49, "b": 11.269, "c": 10.473}, "sites": [["Ca", "4a", 0, 0.0268, 0], ["Ca", "8b", 0.1427, 0.316, 0.0452], ["Ca", "8b", 0.1586, 0.3999, 0.4974], ["Ga", "4a", 0, 0.1997, 0.3049], ["Ga", "4a", 0, 0.4997, 0.2799], ["Ga", "8b", 0.1437, 0.1453, 0.7371], ["Ga", "8b", 0.244, 0.097, 0.2687], ["O", "4a", 0, 0.1129, 0.6723], ["O", "4a", 0, 0.2005, 0.1314], ["O", "4a", 0, 0.3534, 0.3672], ["O", "4a", 0, 0.4884, 0.1082], ["O", "8b", 0.1253, 0.1245, 0.3794], ["O", "8b", 0.1263, 0.4342, 0.8665], ["O", "8b", 0.1608, 0.1494, 0.9096], ["O", "8b", 0.2138, 0.2781, 0.6626], ["O", "8b", 0.2346, 0.028, 0.654]], "relaxed_in": "r²SCAN", "starting_structure": "a calculated one from the Materials Project"}, "ground_state": {"method": "r²SCAN", "program": "our DFT code", "energy_above_hull_meV_per_atom": 2, "magnetic_order": "none"}, "notes_on_the_results": {"notes": ["Charges from +1 to −1 were calculated, in a supercell of 100 atoms whose images lie 11.3 Å apart. There, at one mean-value k-point, away from Γ, VASP relaxed eleven defect structures with PBEsol, and then, with r²SCAN, the best at each charge that the defect held. A relaxation stops, often at its first step in the second functional, once it is predicted to gain under 4 meV more in the first or 8 meV in the second, and that gain is counted. One that runs out of steps may have up to 50 meV left. The size correction (after Kumagai and Oba) uses a static permittivity of 7.8 to 11.8 by axis. Of three sites it is on the one that is lowest at a charge of +1, by 0.70 and 0.87 eV in PBEsol. Its other charges were started only there, and on another site its levels may differ. Of the nine sites that O has, only three were calculated.", "VASP then ran HSE06 on three of the defect's structures and on the perfect cell, with the atoms held. Those are the states that were stable in r²SCAN or might become so, and the hybrid hasn't tested any other charge. The valence-band top is the perfect cell's highest level, moved by r²SCAN's step from its k-point to the true top, and the gap of 4.9 eV is HSE06's by our DFT code.", "As the Fermi level rises through the gap, the defect's charge seems to go from +1 to −1. (+1/−1) isn't settled: at a charge of 0, the study in r²SCAN, with self-interaction taken out, traps its electron, and the hybrid binds it less than that study does, and by under 0.6 eV if at all, on a structure from that study. Whatever that state's energy, the charges +1 and −1 cross 4.57 eV above the valence-band top and 0.34 eV below the conduction-band bottom, so the donor level is at least that deep. The charge of −1 may not be stable at all, since the state at a charge of 0 may lie lower.", "Counting from the valence-band top, the study from r²SCAN's energies, in the same gap, has (+1/0) at 4.14 eV; (0/−1) unsettled at 4.65 eV. That study's energy at a charge of 0 isn't plain r²SCAN's, whose self-interaction tends to spread a carrier. The trapped electron's energy is taken from its orbital, as calculated in the same structure without that carrier.", "At a charge of +1, it has 1 Ga at 1.92 Å and 2 Ca at 2.44 to 2.53 Å, where O had 1 Ga at 1.82 Å and 3 Ca at 2.34 to 2.49 Å (of which 1 Ca is now 3.04 Å away). At a charge of −1, it has 1 Ga at 2.08 Å and 2 Ca at 2.20 to 2.24 Å, where O had 1 Ga at 1.82 Å and 3 Ca at 2.34 to 2.49 Å (of which 1 Ca is now 4.53 Å away and 1 Ga is now 2.80 Å away), and lies 1.8 Å off the site, and one O atom has moved 0.8 Å away from the defect's site.", "With self-interaction taken out, the study in r²SCAN traps an electron 0.77 eV from the conduction-band bottom, at a charge of 0. Methods can differ by half an eV or more on such a carrier, even on one structure.", "These further numbers aren't settled. A state at a charge of 0 isn't counted, since a carrier is bound less than in r²SCAN with its self-interaction taken out. If it is counted, then by HSE06's own states, at +1, 0 and −1, (+1/0) lies 0.02 eV inside the conduction band.", "HSE06 often makes so wide a gap too narrow, by a few tenths of an eV or, in the widest, by over 2 eV, so levels may lie further from one edge or both than is given, and one just inside the true gap may be missed."]}, "run_times": {"this_property": ["Our DFT code, r²SCAN single point (50 atoms, 16 k-points): 30 s on 4 vCPUs (AMD EPYC).", "Our DFT code, HSE06 single point with band energies (50 atoms, 8 k-points, bands at 1 k-point): 5.7 min on 16 vCPUs (AMD EPYC).", "Our DFT code, r²SCAN single point with band energies (50 atoms, 32 k-points, bands at 4 k-points): 14 s on 16 vCPUs (AMD EPYC).", "Our DFT code, r²SCAN DFPT Γ-point phonons, permittivity and Born charges with their ground state (50 atoms, 16 k-points, further k-points of its own for the field's response): 5.0 min on 16 vCPUs (AMD EPYC).", "pydefect, finite-size charge corrections, 15 runs: 2 to 3 s each on 4 vCPUs, summing to 34 s.", "Its runs, timed or not, include those on the perfect crystal, and the semilocal search for the defect's structures."]}}